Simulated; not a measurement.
{"formula": "Na2Ca(SO4)2", "space_group": "C2/c", "property": "spin–orbit splittings at the band edges", "method": {"name": "r²SCAN with spin–orbit coupling", "program": "dft", "known_error": "In our tests on 11 semiconductors with no atom heavier than tellurium, r²SCAN's split-off energies were typically 5% under the measured ones (in Carrier and Wei, arXiv:cond-mat/0403409), while its gaps are usually too narrow, and its spin splittings have had only one test against measurement (Sakano et al., arXiv:1205.3005)."}, "notes": ["The bands, and so the gap, were made self-consistent with spin–orbit coupling, with no atom moved.", "The crystal has an inversion, which with time reversal keeps every level twofold, so no band's spins are split.", "Coordinates of k are in the reciprocal axes of the conventional cell.", "The remaining notes are on the crystal's structure and ground state.", "The gap in r²SCAN is typically 20 to 30% too narrow, by our tests."], "structure": {"cell": {"a": 10.04, "b": 8.278, "c": 8.473, "beta": 111.32}, "sites": [["Na", "8f", 0.1402, 0.0526, 0.4353], ["Ca", "4e", 0, 0.5604, 0.25], ["S", "8f", 0.1852, 0.285, 0.1891], ["O", "8f", 0.1134, 0.128, 0.1331], ["O", "8f", 0.1241, 0.4139, 0.0615], ["O", "8f", 0.1597, 0.2278, 0.7748], ["O", "8f", 0.1616, 0.3354, 0.3455]], "relaxed_in": "r²SCAN", "starting_structure": "a measured one from the Crystallography Open Database"}, "values": {"r²SCAN_gap_without_the_coupling_eV": 6.47, "r²SCAN_gap_with_the_coupling_eV": 6.47, "valence_top_at": "zone-boundary point k = (0.5, 0.5, −0.5)", "conduction_bottom_at": "Γ", "valence_spin_splitting_meV": 0, "valence_spin_splitting_coefficient_α_eV_Å": 0, "conduction_spin_splitting_meV": 0, "conduction_spin_splitting_coefficient_α_eV_Å": 0}, "ground_state": {"method": "r²SCAN", "program": "dft", "energy_above_hull_meV_per_atom": 0, "magnetic_order": "none"}, "notes_on_the_results": {"notes": ["Without the coupling, neither edge is a threefold level that lies clear of the other bands, so no split-off energy is given."]}, "run_times": {"this_property": ["r²SCAN+SOC single point with band energies (26 atoms, 32 k-points, with a search for the band edges over many further k-points): 23 s on 16 vCPUs (AMD EPYC)."]}}